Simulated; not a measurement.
{"title": "Selective deposition: the packing of a layer of EtOH [ethanol] on bare Pt(111)", "series": [{"series": "Selective deposition: a layer of EtOH [ethanol] on each surface", "what_changes": "the surface"}, {"series": "Selective deposition: a layer of each inhibitor on bare Pt(111)", "what_changes": "the inhibitor"}], "layer": "a layer of C₂H₅O from EtOH, held by C–Pt bonds", "equation": "EtOH → C₂H₅O* + ½ H₂", "notation": "A star marks what is bound to the surface.", "method": {"slab": "The slab was cut from the bulk crystal, with 4 atomic layers. The lowest 2 are held at the bulk's places. Its pattern was then repeated in a wider cell. For this record DFT relaxed all but the 50 held atoms of the slab's 100 (Pt₁₀₀), in a periodic cell of 13.88 by 13.88 Å at 120° (1.67 nm²) that is 22.5 Å high.", "dft": "Plane-wave PAW DFT, with a cutoff of 570 eV (around which the plane waves fade out), a 2×2 mesh of k-points shifted from Γ by 0.5 and 0.5 of a step, Gaussian smearing of 0.2 eV and a dipole correction. Each gas is one molecule in a box, at the same cutoff. Structures were converged on r²SCAN+rVV10's own forces, nearly always to 0.04 eV/Å, and to 0.1 unless a doubt says otherwise, by our optimiser, in which a learned potential only chooses the next point. Each energy is then a single point with a search for lower electronic states, magnetic ones included. The values in optB88-vdW, rev-vdW-DF2 and RPBE are such single points on r²SCAN+rVV10's structures, and not those methods' own minima or saddles. RPBE has no dispersion term, so can put a state that dispersion binds, as it does a large adsorbed molecule, far too high.", "form": "Its form is the product of a first reaction on the clean face: scission of one of its C–H bonds. Our rule on r²SCAN+rVV10's rates picked it as the likeliest to last, of the forms that were calculated. The hydrogen that it leaves on the face is taken to go as H₂, with no barrier calculated. The fragment may well go on to lose more, which this layer leaves out.", "search": "Molecules were added one at a time, from 789 starts in all, which the potential PET-MAD (PET-MAD-S 1.6, learned from r²SCAN without spin), with D3(BJ) added, relaxed and ranked. The molecules could change their sites, and evenly spaced starts were tried too. The best were also annealed from 450 K with a second learned potential. At each listed coverage DFT took a few steps from the best few of each search, and relaxed the lowest. A lower packing may exist.", "lower_forms": "In r²SCAN+rVV10, the search for a molecule's loss from this layer found the cell with 7 molecules 0.23 eV lower. DFT relaxed each such form, in which molecules or protons have moved. The energies below are the lowest forms', but the structures, their other properties and the run times are the first search's."}, "known_errors": ["This method's transition states missed our check against measurements: r²SCAN+rVV10 put 18 of 19, mostly of small molecules on silicon and metals, lower against the gas than experiments do, and was off by 0.38 eV on average (76% of their mean size, or 3.7 decades in a rate at 250 °C), and rev-vdW-DF2 by 0.30 eV (59%). A second check judged r²SCAN+rVV10's mean errors by pass marks that we fixed beforehand. Its measurements are mostly of small molecules, and its desorptions mostly of weakly bound ones, near 200 K. The 55 free-energy barriers to desorption from metals were 22% off, mostly too high, which passes, but is no better than guessing one value for all (rev-vdW-DF2 was 30% off, mostly too low, and misses). Without Au and Ag r²SCAN+rVV10's error is 32%, which would miss. The 31 on bare oxides and graphite were 18% off, which passes (rev-vdW-DF2 was 29% off, and misses). The 20 prefactors of desorption were 1.5 decades off, mostly too high, which only just passes, but is no better than guessing one value for all. The 16 free-energy barriers to a first reaction on metals were 26% off, mostly too low, which misses (rev-vdW-DF2 was 26% off, mostly too low, and misses). The 14 free-energy barriers to a layer's decomposition on metals were 51% off, mostly too high, which misses, and is no better than guessing one value for all (rev-vdW-DF2 was 50% off, and misses). The worst was four times too high, in a perfect layer that left its fragments no free site, and 3 more layers gave no value. The 10 chances that a precursor reacts at a collision were 4.2 decades off, too high in 8, which misses, and is no better than guessing one value for all (rev-vdW-DF2 was 4.0 decades off, too high in 8, and misses). About half of those references are our estimates from the dose that saturates a face, whereas the calculation is for its best site. The 12 chances that H₂ or CH₄ reacts at a collision with a metal were 1.6 decades off, too high in 12, which passes (rev-vdW-DF2 was 1.0 decades off, too high in 10, and passes). The 43 full layers' densities were 27% off, which misses. On metals the outcome was right for 42 of 43 molecules that react on heating, and 18 of 27 that leave whole, which misses. Another 5 of its slowest cases hadn't ended. No rate was checked for a precursor of Mo, Ru or Hf, on a native oxide, or for any precursor on a layer.", "Of 30 random early layers that were searched again, twice as hard and from another seed, 28 (nine on conductors) were compared in r²SCAN+rVV10, as the other two had since been given another form. The full layer's count changed in 10 (36%), by one molecule in seven and by two in three, so its density is rough. At the same coverage the mean energy of adding moved by 0.05 eV on average (4% of its mean size), either way. The first molecule's moved by over 0.1 eV in five, and by 0.69 eV (32%) at most.", "Every molecule takes one form, that of the first on the clean face, and counts only if it lies about as close to the face as that. Later reactions, such as further bonds to the face or cross-links, are left out, as are the barriers to adding each molecule. The cell holds a whole number of molecules, so the density comes in steps of 0.60 per nm². A real layer has disorder and gaps that so small a cell can't show.", "Energies are electronic ones, extrapolated to no smearing, with no zero-point, thermal or entropy terms and no spin–orbit coupling. They hold for this slab and coverage, and the slab's size wasn't varied for this case.", "These are calculated steps on ideal slabs, and no forecast of whether or where a film grows, even where the methods agree. A rule that we built on such steps called 22 of 50 published cases of selective deposition rightly (44%), where always saying “no selectivity” gets 25."], "coverages": {"about": "An energy of adding is the equation's, for each molecule that was added since the row before, and is negative where that is favourable. Heights are those of each molecule's top atom above the clean face's four highest heavy atoms. The hidden share and the widest opening (a circle's diameter) are of the molecules' van der Waals spheres, seen from straight above. The spacing is the mean distance to the nearest molecule's foot. Charges are Bader's, for each molecule's largest fragment. All but the energies are r²SCAN+rVV10's.", "in_order": [{"molecules": 0, "per_nm2": 0.0, "dipole_e_Å": 0.0, "work_function_eV": 5.81}, {"molecules": 1, "per_nm2": 0.6, "energy_of_adding_eV": {"r²SCAN+rVV10": -0.68, "rev-vdW-DF2": -0.52, "optB88-vdW": -0.56, "RPBE": 0.3}, "bonds_to_the_face": {"C–Pt": {"for_each_molecule": 1.0, "mean_Å": 2.1}}, "heights_Å": [4.1], "spacing_Å": 13.9, "hidden_share": 0.13, "widest_opening_Å": 10.5, "charge_e": 0.17, "dipole_e_Å": 0.3, "work_function_eV": 5.48}, {"molecules": 2, "per_nm2": 1.2, "bonds_to_the_face": {"C–Pt": {"for_each_molecule": 1.0, "mean_Å": 2.1}}, "heights_Å": [4.1, 4.1], "spacing_Å": 4.6, "hidden_share": 0.25, "widest_opening_Å": 9.4, "charge_e": 0.13, "dipole_e_Å": 0.54, "work_function_eV": 5.21}, {"molecules": 3, "per_nm2": 1.8, "bonds_to_the_face": {"C–Pt": {"for_each_molecule": 1.0, "mean_Å": 2.09}}, "heights_Å": [4.0, 4.0, 4.0], "spacing_Å": 4.9, "hidden_share": 0.37, "widest_opening_Å": 6.9, "charge_e": 0.11, "dipole_e_Å": 0.76, "work_function_eV": 4.99}, {"molecules": 4, "per_nm2": 2.4, "bonds_to_the_face": {"C–Pt": {"for_each_molecule": 1.0, "mean_Å": 2.09}}, "heights_Å": [4.0, 4.0, 4.1, 4.1], "spacing_Å": 4.7, "hidden_share": 0.5, "widest_opening_Å": 6.3, "charge_e": 0.1, "dipole_e_Å": 0.86, "work_function_eV": 4.87}, {"molecules": 5, "per_nm2": 3.0, "bonds_to_the_face": {"C–Pt": {"for_each_molecule": 1.0, "mean_Å": 2.09}}, "heights_Å": [4.0, 4.0, 4.1, 4.1, 4.1], "spacing_Å": 4.7, "hidden_share": 0.63, "widest_opening_Å": 3.3, "charge_e": 0.09, "dipole_e_Å": 0.97, "work_function_eV": 4.76}, {"molecules": 6, "per_nm2": 3.6, "bonds_to_the_face": {"C–Pt": {"for_each_molecule": 1.0, "mean_Å": 2.09}}, "heights_Å": [4.0, 4.0, 4.1, 4.1, 4.1, 4.1], "spacing_Å": 4.7, "hidden_share": 0.74, "widest_opening_Å": 3.6, "charge_e": 0.07, "dipole_e_Å": 1.11, "work_function_eV": 4.6}, {"molecules": 7, "per_nm2": 4.2, "is": "the full layer", "energy_of_adding": "In r²SCAN+rVV10 it's -0.26 eV between the first search's packings, and -0.49 between the lowest forms found. What lowered one of the two cells may lower the other too, so it probably lies between those.", "bonds_to_the_face": {"C–Pt": {"for_each_molecule": 1.0, "mean_Å": 2.08}}, "heights_Å": [4.0, 4.0, 4.1, 4.1, 4.1, 4.1, 4.3], "spacing_Å": 4.6, "hidden_share": 0.84, "widest_opening_Å": 1.6, "charge_e": 0.05, "dipole_e_Å": 1.24, "work_function_eV": 4.47}, {"molecules": 8, "per_nm2": 4.8, "is": "one more than the full layer", "energy_of_adding": "In r²SCAN+rVV10 it's -0.07 eV between the first search's packings, and +0.16 between the lowest forms found. What lowered one of the two cells may lower the other too, so it probably lies between those.", "bonds_to_the_face": {"C–Pt": {"for_each_molecule": 1.0, "mean_Å": 2.08}, "O–Pt": {"for_each_molecule": 0.1, "mean_Å": 2.25}}, "heights_Å": [4.0, 4.0, 4.0, 4.1, 4.1, 4.1, 4.1, 4.2], "spacing_Å": 4.0, "hidden_share": 0.93, "widest_opening_Å": 1.1, "charge_e": 0.04, "dipole_e_Å": 1.24, "work_function_eV": 4.47}]}, "full_layer": {"criterion": "By our own criterion the layer is full once further molecules would each gain over 0.5 eV less than the first, on average. That is the least limit that we use.", "molecules": 7, "per_nm2": 4.2, "count_by_each_method_among_the_listed_coverages": {"r²SCAN+rVV10": 7, "rev-vdW-DF2": 7, "optB88-vdW": 7, "RPBE": 7}}, "values": [{"quantity": "the energy of adding the first molecule", "eV": {"r²SCAN+rVV10": -0.68, "rev-vdW-DF2": -0.52, "optB88-vdW": -0.56, "RPBE": 0.3}, "agreement": "The slab's 3 methods with dispersion agree on the sign, and span 0.16 eV, or 24% of r²SCAN+rVV10's value. RPBE, without dispersion, has the opposite sign to r²SCAN+rVV10."}, {"quantity": "the mean energy of adding a molecule, up to the full layer", "eV": {"r²SCAN+rVV10": -0.67, "rev-vdW-DF2": -0.51, "optB88-vdW": -0.57, "RPBE": 0.45}, "agreement": "The slab's 3 methods with dispersion agree on the sign, and span 0.16 eV, or 24% of r²SCAN+rVV10's value. RPBE, without dispersion, has the opposite sign to r²SCAN+rVV10."}], "notes": ["On a 3×3 mesh of k-points, r²SCAN+rVV10 moves the first molecule's energy by +0.03 eV (5%).", "On a 3×3 mesh of k-points, r²SCAN+rVV10 moves the full layer's mean energy by +0.00 eV (1%)."], "structure": {"about": "The full layer as r²SCAN+rVV10 relaxed it, in Å, without the hydrogens on carbon. The vacuum lies along +z.", "cell_in_the_plane": [[13.88, 0.0], [-6.94, 12.02]], "molecules": ["C 3.27 10.62 15.85; C 2.90 11.75 14.94; O 3.78 12.87 15.09; H 4.72 12.61 15.32", "C 8.89 5.19 15.72; C 9.67 4.06 15.11; O 9.15 2.87 15.62; H 9.81 2.16 15.49", "C 4.51 0.93 15.77; C 5.61 1.74 15.12; O 6.83 1.33 15.62; H 7.50 2.03 15.48", "C 7.16 9.55 16.03; C 7.24 8.38 15.09; O 6.34 7.39 15.54; H 6.46 6.62 14.95", "C -1.47 7.56 15.75; C -1.35 8.90 15.09; O -0.20 9.52 15.55; H -0.16 10.42 15.18", "C -0.32 2.86 15.78; C 0.15 1.62 15.07; O -0.59 0.52 15.60; H -0.28 -0.27 15.12", "C 3.33 5.26 15.74; C 2.84 6.53 15.08; O 3.56 7.65 15.47; H 4.52 7.47 15.48"], "atoms_of_the_face_that_they_are_bonded_to": "Pt 2.80 6.41 12.99; Pt 5.56 1.60 13.02; Pt -1.36 8.81 13.00; Pt 9.70 4.03 13.02; Pt 2.80 11.24 12.95; Pt 0.03 1.63 13.01; Pt 6.97 8.79 13.06"}, "run_times": ["search for a layer's packing with the learned potential PET-MAD and D3(BJ), 9 runs (108 to 172 atoms): 187 to 494 s each on 32 vCPUs (AMD EPYC, Intel Xeon).", "r²SCAN+rVV10 relaxation, with the learned potential PET-MAD choosing the steps, 3 runs (100 to 148 atoms): 85 to 2,171 s each on 16 vCPUs (AMD EPYC, Intel Xeon).", "r²SCAN+rVV10 single point, with a search for lower electronic states, 11 runs (100 to 164 atoms): 1,421 to 5,409 s each on 16 vCPUs (AMD EPYC, Intel Xeon).", "anneals by molecular dynamics, and relaxations with a learned potential, and not DFT, 8 runs (108 to 164 atoms): 52 to 152 s each on one shared H100.", "r²SCAN+rVV10 start of a relaxation, with the learned potential PET-MAD choosing the steps, 40 runs (108 to 164 atoms): 138 to 2,429 s each on 16 vCPUs (AMD EPYC, Intel Xeon).", "r²SCAN+rVV10 relaxation of a molecule in the DFT code, with the learned potential PET-MAD choosing the steps, 2 runs (2 to 9 atoms): 23 to 24 s each on 8 vCPUs (AMD EPYC).", "r²SCAN+rVV10 single point of a molecule in the DFT code, with a search for lower electronic states, 2 runs (2 to 9 atoms): 26 to 29 s each on 8 vCPUs (AMD EPYC).", "search for a layer's weakest molecule with the learned potential PET-MAD and D3(BJ) (156 atoms): 106 s on 16 vCPUs (AMD EPYC).", "rev-vdW-DF2 single point, with a search for lower electronic states, 10 runs (100 to 164 atoms): 594 to 2,500 s each on 16 vCPUs (AMD EPYC, Intel Xeon).", "optB88-vdW single point, with a search for lower electronic states, 10 runs (100 to 164 atoms): 465 to 2,747 s each on 16 vCPUs (AMD EPYC, Intel Xeon).", "RPBE single point, with a search for lower electronic states, 10 runs (100 to 164 atoms): 511 to 2,213 s each on 16 vCPUs (AMD EPYC, Intel Xeon).", "rev-vdW-DF2 single point of a molecule in the DFT code, with a search for lower electronic states, 2 runs (2 to 9 atoms): 18 to 23 s each on 8 vCPUs (AMD EPYC).", "optB88-vdW single point of a molecule in the DFT code, with a search for lower electronic states, 2 runs (2 to 9 atoms): 18 to 25 s each on 8 vCPUs (AMD EPYC).", "RPBE single point of a molecule in the DFT code, with a search for lower electronic states, 2 runs (2 to 9 atoms): 11 to 12 s each on 8 vCPUs (AMD EPYC).", "r²SCAN+rVV10 single point, with a search for lower electronic states, 3 runs (100 to 156 atoms): 2,400 to 4,437 s each on 32 vCPUs (AMD EPYC, Intel Xeon)."]}